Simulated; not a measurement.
{"material": "amorphous Co₇₀P₁₈B₁₂", "nominal_atomic_percent": {"B": 12.0, "Co": 70.0, "P": 18.0}, "how_its_cells_were_made": "The learned potential PET-OMat-S 1.0 cooled 4 melts of about 100 atoms (starting temperature 2400 K) at 65 to 67 K/ps, with its pressure corrected to DFT's, to 45% of their starting temperature, and then to 300 K in a few ps. VASP, in r²SCAN at one k-point, with collinear spin from a ferromagnetic start, then relaxed each glass's atoms and volume at 0 K. So fast a quench leaves more disorder than a real glass has, and the composition may really crystallise or unmix.", "cell": "Number 4 of 4. One cell's values scatter about the glass's.", "atoms_in_the_cell": {"B": 12, "Co": 70, "P": 18}, "structure": {"method": "A learned potential's quench, relaxed in r²SCAN by VASP.", "cubic_cell_side_angstrom": 10.073, "positions_angstrom": {"B": [[4.27, 7.44, 6.82], [3.57, 3.06, 6.72], [0.23, 8.0, 4.06], [5.48, 9.48, 1.53], [4.11, 5.37, 4.72], [5.29, 6.17, 5.8], [6.27, 8.03, 3.57], [8.45, 7.4, 6.15], [3.66, 6.01, 3.09], [1.97, 2.4, 7.5], [0.19, 6.3, 1.25], [1.85, 0.44, 0.99]], "Co": [[1.54, 9.93, 7.43], [7.98, 3.28, 8.84], [0.51, 9.38, 9.53], [8.39, 2.11, 2.84], [3.55, 1.19, 7.83], [2.01, 7.42, 3.07], [6.27, 7.95, 5.64], [10.03, 3.88, 4.39], [8.9, 7.34, 9.82], [4.9, 5.44, 1.4], [4.72, 0.87, 9.98], [5.97, 1.29, 2.3], [9.19, 9.84, 3.71], [2.15, 2.35, 1.79], [2.09, 5.4, 4.44], [6.56, 3.99, 2.64], [7.51, 3.31, 4.88], [8.22, 5.84, 1.91], [3.67, 1.59, 3.67], [5.92, 3.04, 0.41], [9.99, 7.89, 7.52], [5.31, 2.87, 7.98], [1.63, 1.69, 9.43], [2.32, 1.56, 5.7], [6.71, 9.3, 9.92], [1.69, 7.63, 5.63], [4.37, 8.47, 0.2], [9.93, 6.03, 5.69], [2.84, 4.0, 8.46], [4.02, 4.0, 3.27], [7.85, 1.38, 0.49], [0.1, 6.03, 3.29], [7.31, 9.42, 2.48], [4.83, 1.56, 5.83], [3.61, 0.06, 1.94], [4.02, 6.34, 9.05], [3.97, 7.39, 4.78], [1.3, 9.68, 2.79], [5.06, 8.82, 7.95], [3.52, 9.42, 6.15], [8.62, 9.95, 8.42], [2.02, 5.17, 1.96], [1.54, 3.94, 6.26], [5.87, 5.62, 7.71], [9.36, 4.94, 0.03], [8.56, 9.48, 6.06], [1.97, 8.44, 0.84], [0.04, 1.62, 7.09], [7.08, 0.83, 4.52], [2.51, 7.82, 8.02], [0.81, 9.76, 5.27], [0.01, 1.11, 1.35], [4.49, 7.8, 2.5], [7.46, 7.84, 7.82], [0.04, 3.63, 2.02], [8.24, 7.5, 4.1], [3.42, 5.67, 6.62], [9.16, 3.82, 6.56], [0.63, 1.68, 3.65], [6.56, 7.37, 1.47], [7.35, 5.73, 5.81], [5.15, 9.64, 4.08], [5.14, 4.03, 5.71], [7.39, 1.62, 6.9], [5.86, 6.07, 3.74], [9.65, 8.04, 2.08], [6.97, 5.35, 9.97], [1.39, 6.1, 9.63], [8.69, 5.73, 7.91], [0.4, 3.77, 8.44]], "P": [[1.6, 3.84, 0.26], [8.71, 9.43, 0.73], [5.62, 2.58, 4.07], [9.56, 1.79, 9.21], [6.53, 1.24, 8.87], [7.0, 3.88, 6.96], [6.09, 9.96, 6.39], [6.02, 7.26, 9.35], [2.12, 3.19, 4.12], [2.92, 9.75, 9.28], [4.74, 4.39, 9.38], [9.06, 1.7, 5.15], [3.15, 6.69, 0.93], [8.19, 5.13, 3.93], [8.02, 3.54, 1.08], [1.3, 5.9, 7.38], [4.25, 2.39, 1.55], [2.98, 9.29, 4.03]]}}, "density": {"method": "The volume that VASP's r²SCAN gave after the learned potential's quench.", "known_error": "Against 31 measured amorphous metals it was 3% high on average, and its root-mean-square error in a change was 9%.", "g_per_cm3": 7.82}}